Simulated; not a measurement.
{"property": "hyperfine couplings of a paramagnetic defect, as ESR and ENDOR would see them", "host": "crystalline InGaZnO₄, with Ga and Zn ordered in rows", "formula": "InGaZnO4", "defect": "vanadium (V, which isn't a vacancy) on a site of Ga", "symbol": "V_Ga", "charge": 0, "spin_S": "1", "method": "Every coupling is calculated by DFT, and not measured, in the plane-wave PAW program VASP 6.6.1 (a patched build), with the tensors as in Szász, Hornos, Marsman and Gali (Phys. Rev. B 88, 075202). Each is under its method's name: the screened hybrid HSE06; DD-PBE0, an unscreened hybrid with a share of 1/ε∞ = 0.247 of exact exchange (with ε∞ from r²SCAN in our DFT code); the meta-GGA r²SCAN; or the GGA PBEsol. With less exact exchange a trapped carrier tends to spread further. The cell has 168 sites, on r²SCAN's lattice from our DFT code, with one mean-value k-point, a cutoff of 405 eV and the PAW files Ga_d_GW, In_d, O, V_pv and Zn_GW. The starting structure and the spin came from an earlier search over sites, shapes and spins, in r²SCAN and HSE06 in our DFT code. HSE06 relaxed it at that spin, aiming at forces under 0.05 eV/Å. Each method was then made self-consistent at that one structure and spin, from HSE06's orbitals. To show the one k-point's error, which is probably smaller in the hybrids, PBEsol was also run on a 2×2×2 Monkhorst–Pack mesh. The contact term includes VASP's perturbative term for the core's polarisation at O and V, which VASP finds with a GGA's potential in every method. It leaves out the frozen core's polarisation at Ga, In and Zn. No zero-field splitting is given, since this method can't give one for spins on heavier atoms or on separate anions. The calculation is scalar-relativistic, with no spin–orbit coupling, and so has no g shift and no orbital term. It has no vibrations either. Nuclear spins, moments and abundances are from EasySpin's table, after Stone (IAEA INDC(NDS)-0658 and 0650). For V and Zn the quadrupole moment is from Stone's later table (INDC(NDS)-0833).", "lab_check": "For transition-metal guests' own nuclei, the method missed its check against 28 measured couplings: HSE06's median error in a coupling's size was 39%, with 8 within 30%. DD-PBE0's was 39%, r²SCAN's 51% and PBEsol's 48%. Even the 16 d³ and d⁵ ions of V to Fe, which have little orbital moment, were all too small in size in HSE06, by 30 to 57%. The 5 d⁷ and d⁸ ions of Co, Ni and Cu, whose orbital term is left out, were all too large, by 15 to 216%. For nuclei other than transition-metal guests' own, the method passed its check against 73 measured couplings of 45 centres: HSE06's median error in a coupling's size was 7%, with 65 within 30%. DD-PBE0's was 7%, r²SCAN's 10% and PBEsol's 19%. HSE06's median error in 16 measured quadrupole couplings' sizes was 8%, and 58 of 71 centres had the point group of their source's model. Signs weren't checked, and many of the measured values were read from abstracts or from others' tables. Another 8 measured centres have no finished calculation.", "known_error": "In tests in HSE06 on a few centres, the largest coupling of the atom with the most spin changed by up to 7% in a cell twice as large (5 centres, in SiC, AlN, Si₃N₄ and HfO₂), by up to 3% with a higher cutoff and finer grids (9 centres), and by under 1% when relaxed further (10). In the first two of those tests, weaker couplings changed by up to 11% and 6%. All of those were at the Γ point. For five more centres in smaller cells of InGaZnO₄, In₂O₃ and ZnO, three of them at a mean-value point, the higher cutoff and finer grids changed none by over 4%. In narrower gaps the spin reaches further, and the errors are larger: for Se⁺ in Si, in PBEsol, 512 sites on a mesh changed the nearest Si's coupling by about 20%, and a weaker one by over a factor of two. Each PAW file was tested on a few small radicals or free ions, against all-electron X2C in PySCF in the same functional, with the coupling's operator by our own code. Each isotope below has VASP's error in a for the worst test with s-like spin, and for the worst with pure p or d spin, whose a comes from polarisation alone, where there was such a test. Those errors are percentages of the all-electron HSE06 value, and a positive one lies on the side away from zero. With p or d spin, much of r²SCAN's and PBEsol's difference from HSE06 in a is this error in the core's treatment, so b and the atoms' spins compare the functionals more fairly. The field gradients weren't tested in that way. Quadrupole couplings of B, Zn, Ga, Ge and In may be somewhat off. Searching 47 defects again, with three times the random moves, found a state that was over 0.1 eV lower at 5 of their 154 stable charges (3%), all in oxides.", "definitions": "Couplings are for H = S·A·I, with the state's whole spin S, and include the sign of the isotope's magnetic moment. The isotropic part a is the contact term. The axial part b is half of the dipolar principal value of largest size, so an axial tensor has a + 2b along its axis and a − b across it. At g = 2, 28.0 MHz splits a line by 1 mT. Vzz is the electric field gradient's principal value of largest size, and η is |Vxx − Vyy|/|Vzz|. In the methods other than HSE06, b and Vzz are from the principal values whose axes lie nearest to HSE06's. An atom's spin is the net spin, in electrons, of all the space that is nearer to it than to any other atom, so a vacancy's is shared among its neighbours. The parts by angular momentum are those within its PAW sphere, which misses much of a diffuse orbital and can take in some of a neighbour's. Places are in Å from the defect's middle. They and the axes are in the Cartesian frame of the primitive cell below. A small v is a vacancy.", "notes": ["In PBEsol on the mesh a level is partly filled, or a filled one lies above an empty one, so there the state isn't a gapped ground state at this spin.", "Spin lies in the d shell of V. Except in high-spin d⁵ and octahedral d³, the missing orbital term can change its couplings by up to a factor of three, or even their sign."], "structure_in_HSE06": {"in_words": "One V lies on a 5-fold site of Ga, with 5 O at 1.89 to 2.14 Å.", "atoms_as_element_x_y_z_spin": ["V 0.00 0.00 0.00 1.86", "O 1.62 0.94 -0.30 0.02", "O 0.05 -1.92 -0.20 0.02", "O -1.64 1.00 -0.20 0.02", "O -0.01 0.00 1.99 0.03", "O 0.03 0.02 -2.14 0.01"]}, "spin_on_all_atoms_by_element": {"HSE06": {"Ga": 0.01, "In": 0.01, "O": 0.12, "V": 1.85, "Zn": 0.01}, "DD-PBE0": {"Ga": 0.01, "In": 0.01, "O": 0.12, "V": 1.85, "Zn": 0.01}, "r²SCAN": {"Ga": 0.01, "In": 0.01, "O": 0.13, "V": 1.83, "Zn": 0.01}, "PBEsol": {"Ga": 0.04, "In": 0.04, "O": 0.23, "V": 1.65, "Zn": 0.04}, "PBEsol on the mesh": {"Ga": 0.06, "In": 0.06, "O": 0.28, "V": 1.55, "Zn": 0.05}}, "isotopes": {"⁵¹V": {"I": "7/2", "γ/2π_MHz/T": 11.213, "Q_barn": -0.052, "natural_abundance_percent": 99.75, "tests_on_radicals": {"with pure d spin": {"all_electron_a_in_HSE06_MHz": -278, "VASP's_error_percent": {"HSE06": 1, "PBEsol": 5}}}}, "⁶⁹Ga": {"I": "3/2", "γ/2π_MHz/T": 10.248, "Q_barn": 0.171, "natural_abundance_percent": 60.108, "tests_on_radicals": {"with s-like spin": {"all_electron_a_in_HSE06_MHz": 1783, "VASP's_error_percent": {"HSE06": -1, "r²SCAN": -3, "PBEsol": 0}}, "with pure p spin": {"all_electron_a_in_HSE06_MHz": -310, "VASP's_error_percent": {"HSE06": 22, "r²SCAN": 31, "PBEsol": 5}}, "VASP's_error_in_b_in_HSE06_percent": -2}}, "¹¹⁵In": {"I": "9/2", "γ/2π_MHz/T": 9.386, "Q_barn": 0.77, "natural_abundance_percent": 95.71, "tests_on_radicals": {"with s-like spin": {"all_electron_a_in_HSE06_MHz": 3007, "VASP's_error_percent": {"HSE06": -3, "r²SCAN": 0, "PBEsol": 1}}, "with pure p spin": {"all_electron_a_in_HSE06_MHz": -489, "VASP's_error_percent": {"HSE06": -3, "r²SCAN": 2, "PBEsol": -2}}, "VASP's_error_in_b_in_HSE06_percent": 0}}, "¹⁷O": {"I": "5/2", "γ/2π_MHz/T": -5.774, "Q_barn": -0.0256, "natural_abundance_percent": 0.038, "tests_on_radicals": {"with s-like spin": {"all_electron_a_in_HSE06_MHz": -275, "VASP's_error_percent": {"HSE06": 3, "r²SCAN": 15, "PBEsol": 6}}, "with pure p spin": {"all_electron_a_in_HSE06_MHz": -58.8, "VASP's_error_percent": {"HSE06": 5, "r²SCAN": 69, "PBEsol": 19}}, "VASP's_error_in_b_in_HSE06_percent": 2}}, "⁶⁷Zn": {"I": "5/2", "γ/2π_MHz/T": 2.669, "Q_barn": 0.122, "natural_abundance_percent": 4.1, "tests_on_radicals": {"with s-like spin": {"all_electron_a_in_HSE06_MHz": 577, "VASP's_error_percent": {"HSE06": -2, "r²SCAN": -1, "PBEsol": 0}}, "VASP's_error_in_b_in_HSE06_percent": 3}}}, "about_the_shells": "No symmetry was imposed on the runs. The approximate point group has those of the crystal's operations that keep the nearby atoms within 0.07 Å (0.2 Å in a flexible network, if its bonds match), and the main spins and their couplings within 15%, in HSE06 or on a mesh if one was run. Spins and tensors are averaged over it, since the supercell and its k-point often have less symmetry than the defect. Where they split like nuclei by more than that, the group found is too low. A shell is the nuclei of one element that lie about as far from the defect's middle and whose principal values match within about 5% of the largest, by symmetry or by chance. Its values are their mean, and its place, neighbours and axis are those of one of them. Only the defect's own atoms, those with the most spin and the most strongly coupled are given, and none that lies nearly as close to the defect's image in the next cell. The values are for one frozen structure, whose spin can be gathered on fewer atoms than ESR finds. A real centre that hops or tunnels between like distortions shows their average, and one on another of the host's sites may differ.", "approximate_point_group": "Cs", "shells": [{"nucleus": "⁵¹V", "count": 1, "role": "the defect's own and the one with the most spin in HSE06", "place_Å": "0.00 0.00 0.00", "neighbours": "5 O at 1.89 to 2.14 Å", "spin_on_each_atom": {"HSE06": 1.855, "DD-PBE0": 1.853, "r²SCAN": 1.83, "PBEsol": 1.646, "PBEsol on the mesh": 1.554}, "spin_in_its_sphere_in_HSE06": {"s": 0.012, "p": 0.011, "d": 1.822}, "isotropic_a_MHz": {"HSE06": -122, "DD-PBE0": -123, "PBEsol": -92.1, "PBEsol on the mesh": -83.6}, "core's_part_of_a_in_HSE06_MHz": -235, "axial_b_MHz": {"HSE06": 34.4, "DD-PBE0": 34.3, "r²SCAN": 32.8, "PBEsol": 32.1, "PBEsol on the mesh": 31.6}, "principal_values_in_HSE06_MHz": [-160, -153, -53.5], "axis_of_b_in_HSE06": "0.04 0.02 1.00", "quadrupole_coupling_eQVzz/h_MHz": {"HSE06": 9.51, "DD-PBE0": 9.46, "r²SCAN": 9.08, "PBEsol": 8.84, "PBEsol on the mesh": 8.57}, "η_in_HSE06": 0.25}, {"nucleus": "⁶⁹Ga", "count": 1, "place_Å": "1.63 0.94 -2.45", "from_the_nearest_atom_with_the_most_spin_Å": 3.09, "neighbours": "5 O at 1.87 to 2.15 Å", "spin_on_each_atom": {"HSE06": 0.006, "DD-PBE0": 0.006, "r²SCAN": 0.009, "PBEsol": 0.013, "PBEsol on the mesh": 0.013}, "spin_in_its_sphere_in_HSE06": {"s": 0.005, "p": 0.002}, "isotropic_a_MHz": {"HSE06": 47.5, "DD-PBE0": 47.7, "r²SCAN": 75.2, "PBEsol": 108, "PBEsol on the mesh": 101}, "axial_b_MHz": {"HSE06": 1.19, "DD-PBE0": 1.2, "r²SCAN": 1.17, "PBEsol": 1.22, "PBEsol on the mesh": 1.23}, "principal_values_in_HSE06_MHz": [49.8, 46.3, 46.2], "axis_of_b_in_HSE06": "-0.48 -0.28 0.83", "quadrupole_coupling_eQVzz/h_MHz": {"HSE06": 8.17, "DD-PBE0": 8.18, "r²SCAN": 7.71, "PBEsol": 7.16, "PBEsol on the mesh": 7.24}, "η_in_HSE06": 0.23}, {"nucleus": "¹¹⁵In", "count": 2, "place_Å": "-0.01 -1.91 3.09", "from_the_nearest_atom_with_the_most_spin_Å": 3.63, "neighbours": "6 O at 2.15 to 2.21 Å", "spin_on_each_atom": {"HSE06": 0.002, "DD-PBE0": 0.002, "r²SCAN": 0.004, "PBEsol": 0.005, "PBEsol on the mesh": 0.005}, "spin_in_its_sphere_in_HSE06": {"s": 0.002, "p": 0.001}, "isotropic_a_MHz": {"HSE06": 25.7, "DD-PBE0": 25.5, "r²SCAN": 44.7, "PBEsol": 74.0, "PBEsol on the mesh": 71.7}, "axial_b_MHz": {"HSE06": 0.99, "DD-PBE0": 0.99, "r²SCAN": 1.05, "PBEsol": 1.0, "PBEsol on the mesh": 0.92}, "principal_values_in_HSE06_MHz": [27.7, 24.8, 24.6], "axis_of_b_in_HSE06": "0.02 -0.70 0.71", "quadrupole_coupling_eQVzz/h_MHz": {"HSE06": 150, "DD-PBE0": 150, "r²SCAN": 143, "PBEsol": 145, "PBEsol on the mesh": 145}, "η_in_HSE06": 0.81}, {"nucleus": "¹¹⁵In", "count": 1, "place_Å": "1.66 0.96 3.10", "from_the_nearest_atom_with_the_most_spin_Å": 3.64, "neighbours": "6 O at 2.16 to 2.23 Å", "spin_on_each_atom": {"HSE06": 0.002, "DD-PBE0": 0.002, "r²SCAN": 0.002, "PBEsol": 0.004, "PBEsol on the mesh": 0.005}, "spin_in_its_sphere_in_HSE06": {"s": 0.001, "p": 0.001}, "isotropic_a_MHz": {"HSE06": 18.8, "DD-PBE0": 18.6, "r²SCAN": 27.9, "PBEsol": 45.5, "PBEsol on the mesh": 60.8}, "axial_b_MHz": {"HSE06": 0.83, "DD-PBE0": 0.83, "r²SCAN": 0.83, "PBEsol": 0.89, "PBEsol on the mesh": 0.94}, "principal_values_in_HSE06_MHz": [20.4, 18.0, 17.9], "axis_of_b_in_HSE06": "0.62 0.36 0.70", "quadrupole_coupling_eQVzz/h_MHz": {"HSE06": 190, "DD-PBE0": 190, "r²SCAN": 181, "PBEsol": 187, "PBEsol on the mesh": 188}, "η_in_HSE06": 0.46}, {"nucleus": "⁶⁹Ga", "count": 2, "place_Å": "-1.66 2.88 0.02", "from_the_nearest_atom_with_the_most_spin_Å": 3.32, "neighbours": "5 O at 1.87 to 2.17 Å", "spin_on_each_atom": {"HSE06": 0.001, "DD-PBE0": 0.001, "r²SCAN": 0.002, "PBEsol": 0.003, "PBEsol on the mesh": 0.004}, "spin_in_its_sphere_in_HSE06": {"s": 0.001}, "isotropic_a_MHz": {"HSE06": 7.04, "DD-PBE0": 7.07, "r²SCAN": 13.1, "PBEsol": 26.3, "PBEsol on the mesh": 29.4}, "axial_b_MHz": {"HSE06": 0.61, "DD-PBE0": 0.61, "r²SCAN": 0.62, "PBEsol": 0.55, "PBEsol on the mesh": 0.51}, "principal_values_in_HSE06_MHz": [8.26, 6.7, 6.17], "axis_of_b_in_HSE06": "-0.50 0.86 -0.07", "quadrupole_coupling_eQVzz/h_MHz": {"HSE06": 10.3, "DD-PBE0": 10.3, "r²SCAN": 9.5, "PBEsol": 8.13, "PBEsol on the mesh": 8.0}, "η_in_HSE06": 0.18}, {"nucleus": "¹⁷O", "count": 1, "place_Å": "1.62 0.93 -0.30", "from_the_nearest_atom_with_the_most_spin_Å": 1.89, "neighbours": "1 V at 1.89 Å, 2 Zn at 1.98 Å and 1 Ga at 2.15 Å", "spin_on_each_atom": {"HSE06": 0.015, "DD-PBE0": 0.016, "r²SCAN": 0.012, "PBEsol": 0.012, "PBEsol on the mesh": 0.012}, "spin_in_its_sphere_in_HSE06": {"s": -0.001, "p": -0.007}, "isotropic_a_MHz": {"HSE06": 3.26, "DD-PBE0": 3.19, "r²SCAN": 1.52, "PBEsol": 1.32, "PBEsol on the mesh": 0.07}, "core's_part_of_a_in_HSE06_MHz": -0.41, "axial_b_MHz": {"HSE06": -2.15, "DD-PBE0": -2.14, "r²SCAN": -2.15, "PBEsol": -2.44, "PBEsol on the mesh": -2.69}, "principal_values_in_HSE06_MHz": [6.21, 4.6, -1.04], "axis_of_b_in_HSE06": "-0.01 -0.01 1.00", "quadrupole_coupling_eQVzz/h_MHz": {"HSE06": 2.2, "DD-PBE0": 2.2, "r²SCAN": 2.25, "PBEsol": 2.44, "PBEsol on the mesh": 2.59}, "η_in_HSE06": 0.32}, {"nucleus": "¹⁷O", "count": 2, "place_Å": "0.05 -1.92 -0.20", "from_the_nearest_atom_with_the_most_spin_Å": 1.93, "neighbours": "1 Ga at 1.88 Å, 1 V at 1.93 Å and 1 Zn at 2.00 Å", "spin_on_each_atom": {"HSE06": 0.025, "DD-PBE0": 0.025, "r²SCAN": 0.025, "PBEsol": 0.02, "PBEsol on the mesh": 0.016}, "spin_in_its_sphere_in_HSE06": {"s": -0.001, "p": 0.002}, "isotropic_a_MHz": {"HSE06": 3.12, "DD-PBE0": 3.05, "r²SCAN": 1.02, "PBEsol": 1.13, "PBEsol on the mesh": -0.27}, "core's_part_of_a_in_HSE06_MHz": 0.43, "axial_b_MHz": {"HSE06": -2.28, "DD-PBE0": -2.27, "r²SCAN": -2.33, "PBEsol": -2.16, "PBEsol on the mesh": -2.06}, "principal_values_in_HSE06_MHz": [6.07, 4.73, -1.44], "axis_of_b_in_HSE06": "0.00 0.08 1.00", "quadrupole_coupling_eQVzz/h_MHz": {"HSE06": 4.6, "DD-PBE0": 4.6, "r²SCAN": 4.57, "PBEsol": 4.39, "PBEsol on the mesh": 4.34}, "η_in_HSE06": 0.58}, {"nucleus": "⁶⁷Zn", "count": 2, "place_Å": "-0.03 -1.93 -2.53", "from_the_nearest_atom_with_the_most_spin_Å": 3.18, "neighbours": "4 O at 1.98 to 2.00 Å", "spin_on_each_atom": {"HSE06": 0.003, "DD-PBE0": 0.003, "r²SCAN": 0.004, "PBEsol": 0.005, "PBEsol on the mesh": 0.005}, "spin_in_its_sphere_in_HSE06": {"s": 0.002}, "isotropic_a_MHz": {"HSE06": 4.07, "DD-PBE0": 4.09, "r²SCAN": 5.73, "PBEsol": 7.49, "PBEsol on the mesh": 7.21}, "axial_b_MHz": {"HSE06": 0.17, "DD-PBE0": 0.17, "r²SCAN": 0.16, "PBEsol": 0.14, "PBEsol on the mesh": 0.14}, "principal_values_in_HSE06_MHz": [4.42, 3.9, 3.88], "axis_of_b_in_HSE06": "0.00 0.63 0.77", "quadrupole_coupling_eQVzz/h_MHz": {"HSE06": -4.45, "DD-PBE0": -4.47, "r²SCAN": -4.61, "PBEsol": -4.84, "PBEsol on the mesh": -4.85}, "η_in_HSE06": 0.26}], "agreement_between_methods": {"about": "Each is against HSE06. The overlap is 1 − Σ|s − s′|/Σ(|s| + |s′|) over all atoms, and is 1 where their spins are the same. The counts and the mean are over the shells above that have a principal value of 5 MHz or more in HSE06, and the mean is of the changes' sizes, in the principal value whose axis lies nearest to that of HSE06's largest. DD-PBE0 has nearly HSE06's share of exact exchange in this host, so their agreement is little test.", "DD-PBE0": {"overlap_of_the_atoms'_spins": 1.0, "shells_with_the_same_sign_of_a": "7 of 7", "same_strongest_shell": true, "mean_change_in_the_largest_principal_value_percent": 1}, "r²SCAN": {"overlap_of_the_atoms'_spins": 0.99, "shells_with_the_same_sign_of_a": "7 of 7", "same_strongest_shell": true, "mean_change_in_the_largest_principal_value_percent": 46}, "PBEsol": {"overlap_of_the_atoms'_spins": 0.89, "shells_with_the_same_sign_of_a": "7 of 7", "same_strongest_shell": true, "mean_change_in_the_largest_principal_value_percent": 107}}, "host_crystal": {"space_group": "P2/m", "primitive_cell_Å": ["6.6346 0.0248 0.0275", "-1.6479 2.8543 0.0000", "1.6985 0.9806 8.6074"], "supercell_matrix": [[-2, -3, 1], [0, 3, -1], [-1, -3, -1]], "nearest_image_Å": 13.2}, "run_times": ["a rough start in PBEsol or PBEsol+U, an HSE06 relaxation, and the couplings in HSE06 and then in the three other methods, and in PBEsol on a mesh, in VASP (168 atoms): 22,608 s on 32 vCPUs (Intel Xeon)."]}